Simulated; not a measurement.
{"formula": "Ag2HgF5", "space_group": "C2/c", "property": "electric field gradients and quadrupole couplings", "method": {"name": "r²SCAN", "program": "dft", "known_error": "These runs use the DFT code's usual PAW data, as the ground state did."}, "notes": ["The gradients are for atoms at rest. Vzz is the tensor's principal value of largest size. A coupling is the size of eQVzz/h, for the isotope's tabulated quadrupole moment Q (Stone, IAEA, INDC(NDS)-0833, 2021). A site's number counts its element's sites in the structure's order.", "Spin–orbit coupling is left out, which can move the gradients at and beside Hg. In our tests it moved some heavy elements' by next to nothing, and Bi's in Bi₂Se₃ by over half.", "We haven't compared a gradient at Hg with measurement, so the known error doesn't cover it.", "The gradients are those of the magnetic state, whose order, uneven filling of the orbitals or slight distortion can give a site a gradient or an asymmetry that the structure's symmetry forbids. Where it makes a site's atoms differ, the largest is given. An NQR line leaves out the hyperfine field of that order, which would split it.", "The remaining notes are on the crystal's structure and ground state.", "Without a U, r²SCAN can turn an insulating oxide or halide with moments into a metal.", "r²SCAN can give a metal moments that are too large, or that the real one lacks, and can choose the wrong order."], "caution": "Some of these results are doubtful; see the notes after them.", "structure": {"cell": {"a": 14.629, "b": 5.566, "c": 5.918, "beta": 91.8}, "sites": [["Ag", "8f", 0.0729, 0.238, 0.5474], ["Hg", "4c", 0.25, 0.25, 0], ["F", "4e", 0, 0.0528, 0.25], ["F", "8f", 0.1067, 0.4421, 0.8519], ["F", "8f", 0.1905, 0.0428, 0.3171]], "relaxed_in": "r²SCAN", "starting_structure": "a calculated one from the Alexandria database"}, "values": {"sites": {"Ag": {"Vzz_1e21_V_per_m2": -4.74, "asymmetry": 0.03}, "Hg": {"Vzz_1e21_V_per_m2": -27.2, "asymmetry": 0.71, "Vzz_axis": "towards a neighbouring F", "isotope": "201Hg", "quadrupole_coupling_size_MHz": 255, "highest_NQR_line_MHz": 138}, "F1": {"Vzz_1e21_V_per_m2": -3.86, "asymmetry": 0.5}, "F2": {"Vzz_1e21_V_per_m2": 11.1, "asymmetry": 0.55}, "F3": {"Vzz_1e21_V_per_m2": 10.5, "asymmetry": 0.45}}}, "ground_state": {"method": "r²SCAN", "program": "dft", "energy_above_hull_meV_per_atom": 29, "magnetic_order": "antiferromagnetic", "kind_of_order_is_decided_in_this_method": false}, "notes_on_the_results": {"notes": ["At Ag, F1, F2 and F3, a coarser mesh of k-points may change the gradient by up to a quarter, or by 0.04 × 10²¹ V/m² where it is small.", "The remaining notes are on the crystal's structure and ground state.", "The magnetic order is undecided, since the lowest states are too close to rank with confidence."]}, "run_times": {"this_property": ["r²SCAN single point with electric field gradients (32 atoms, 240 k-points, spin-polarised): 1.9 min on 16 vCPUs (Intel Xeon).", "r²SCAN single point with electric field gradients on a coarser k-mesh as a check (32 atoms, 120 k-points, spin-polarised): 71 s on 16 vCPUs (Intel Xeon).", "Together these used 49 vCPU-minutes."]}}